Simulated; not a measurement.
{"formula": "Mg3Nb6O11", "space_group": "P-3m1", "property": "infrared spectrum", "method": {"name": "r²SCAN, from the harmonic vibrations at Γ and the Born charges", "program": "dft", "known_error": "In our tests of r²SCAN on 200 measured infrared and Raman lines of 41 crystals, half of the frequencies were within 1.6% and nine in ten within 7%, soft ones worst, but no intensity was compared with a measurement."}, "notes": ["By symmetry, the optical modes are 6A1g + 8Eg, seen in Raman spectra alone; 8A2u + 11Eu, seen in infrared spectra alone; and 3A1u + 2A2g, seen in neither.", "The lines are at their harmonic, transverse frequencies. Stability away from Γ wasn't calculated. Only some are described one by one, mostly the strongest. Intensities are areas, averaged over directions and for a mole of the formula as it's written. A relative one has the largest as 100, and is null where symmetry forbids the line. Brackets give the direction of the field that is absorbed. Only the main shares of the kinetic energy are given. A line with no motion named may still stretch bonds."], "values": {"infrared_active_lines": 19, "strongest_line_cm-1": 604, "its_intensity_km_per_mol": 4470, "total_intensity_km_per_mol": 18303, "highest_polar_longitudinal_frequency_cm-1": 731, "lines": [{"frequency_cm-1": 151, "symmetry": "A2g", "relative_intensity": null, "raman_active": false, "kinetic_energy": "Nb 93%"}, {"frequency_cm-1": 374, "symmetry": "Eu (⊥ c)", "relative_intensity": 77, "raman_active": false, "kinetic_energy": "O 91%", "motion": "stretches Nb–O"}, {"frequency_cm-1": 402, "symmetry": "Eu (⊥ c)", "relative_intensity": 24, "raman_active": false, "kinetic_energy": "O 74%, Mg 21%", "motion": "stretches Mg–O"}, {"frequency_cm-1": 432, "symmetry": "A2u (∥ c)", "relative_intensity": 55, "raman_active": false, "kinetic_energy": "O 65%, Mg 33%", "motion": "stretches Mg–O and Nb–O"}, {"frequency_cm-1": 477, "symmetry": "Eu (⊥ c)", "relative_intensity": 21, "raman_active": false, "kinetic_energy": "O 93%", "motion": "stretches Nb–O"}, {"frequency_cm-1": 553, "symmetry": "A2u (∥ c)", "relative_intensity": 23, "raman_active": false, "kinetic_energy": "O 84%", "motion": "stretches Nb–O and Mg–O"}, {"frequency_cm-1": 573, "symmetry": "Eu (⊥ c)", "relative_intensity": 54, "raman_active": false, "kinetic_energy": "O 96%", "motion": "stretches Nb–O"}, {"frequency_cm-1": 604, "symmetry": "Eu (⊥ c)", "relative_intensity": 100, "raman_active": false, "kinetic_energy": "O 93%", "motion": "stretches Nb–O"}, {"frequency_cm-1": 630, "symmetry": "A2u (∥ c)", "relative_intensity": 33, "raman_active": false, "kinetic_energy": "O 94%", "motion": "stretches Nb–O and Mg–O"}, {"frequency_cm-1": 709, "symmetry": "A1g", "relative_intensity": null, "raman_active": true, "kinetic_energy": "O 89%", "motion": "stretches Nb–O"}], "all_absorbing_lines_cm-1": [203, 221, 270, 274, 291, 317, 357, 366, 374, 402, 405, 432, 435, 477, 496, 553, 573, 604, 630], "their_relative_intensities": [0, 0, 8, 4, 0, 4, 0, 0, 77, 24, 0, 55, 4, 21, 0, 23, 54, 100, 33]}, "structure": {"cell": {"a": 6.049, "c": 7.467}, "sites": [["Mg", "1a", 0, 0, 0], ["Mg", "2d", "1/3", "2/3", 0.0764], ["Nb", "6i", 0.1544, 0.8456, 0.653], ["O", "2d", "1/3", "2/3", 0.8124], ["O", "3f", 0.5, 0, 0.5], ["O", "6i", 0.1559, 0.8441, 0.1733]], "relaxed_in": "r²SCAN", "starting_structure": "a measured one from the Crystallography Open Database"}, "ground_state": {"method": "r²SCAN", "program": "dft", "energy_above_hull_meV_per_atom": 0, "magnetic_order": "none"}, "notes_on_the_results": {"notes": ["The Born charges, as means over directions and each element's atoms, are 2.49 for Mg, 2.95 for Nb and −2.29 for O.", "The remaining notes are on the crystal's structure and ground state.", "At its size, the gap in r²SCAN is typically 20 to 40% too narrow, by our tests, and can be under half the real one."]}, "run_times": {"this_property": ["r²SCAN DFPT Γ-point phonons, permittivity and Born charges with their ground state (20 atoms, 5×5×5 k-mesh, 6×6×6 k-mesh for the field's response in a reduced basis): 17 min on 16 vCPUs (Intel Xeon)."]}}